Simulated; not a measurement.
{"formula": "Na3Cr2H9", "space_group": "P-3m1", "property": "lattice thermal conductivity", "of": {"temperature_K": 300}, "method": {"name": "harmonic phonons by finite displacements in r²SCAN", "program": "Our DFT code for the forces and phonopy 4.13 for the interpolation, with our own scripts for the force constants and sums", "known_error": "In our tests of r²SCAN, 11 of 136 crystals with a measured structure had an imaginary mode, and in 7 crystals whose lowest mode was at 20i to 73i cm⁻¹, VASP's lay within 9 cm⁻¹ of it."}, "notes": ["The remaining notes are on the crystal's structure and ground state.", "r²SCAN can choose the wrong magnetic order, or give one to a crystal that really has none."], "caution": "Some of these results are doubtful; see the notes after them.", "structure": {"cell": {"a": 5.138, "c": 6.403}, "sites": [["Na", "1a", 0, 0, 0], ["Na", "2d", "1/3", "2/3", 0.3679], ["Cr", "2d", "1/3", "2/3", 0.8522], ["H", "3e", 0.5, 0, 0], ["H", "6i", 0.1843, 0.8157, 0.6952]], "relaxed_in": "r²SCAN", "starting_structure": "a calculated one from the Alexandria database"}, "values": {"conductivity_W_per_m_K": null}, "ground_state": {"method": "r²SCAN", "program": "our DFT code", "energy_above_hull_meV_per_atom": 3, "magnetic_order": "antiferromagnetic"}, "notes_on_the_results": {"notes": ["No conductivity was calculated, since the Boltzmann equation needs every phonon to be real.", "There are imaginary modes at 3 of the 4 wavevectors that were calculated. The lowest calculated mode is 119i cm⁻¹ at A. It has 94% of its kinetic energy on H. H moves furthest. So the crystal would distort at 0 K, unless zero-point motion prevents it. Heat can make such a structure stable, which harmonic phonons can't show.", "The remaining notes are on the crystal's structure and ground state.", "Without a U, the gap in r²SCAN of a compound with moments on an open d shell can be several times too narrow."]}, "run_times": {"this_property": ["Our DFT code, r²SCAN single point (14 atoms, 144 k-points, spin-polarised): 48 s on 4 vCPUs (Intel Xeon).", "Our DFT code, r²SCAN single point, 47 runs (spin-polarised): from 8 s (14 atoms, 144 k-points) to 39 s (28 atoms, 72 k-points) on 16 vCPUs, summing to 13 min.", "Our DFT code, PBEsol+U single point, 2 runs (14 atoms, spin-polarised): 19 s (100 k-points) and 33 s (288 k-points) on 4 vCPUs (Intel Xeon).", "Our DFT code, PBEsol+U relaxation (14 atoms, 100 k-points, spin-polarised, 6 steps): 11 s on 4 vCPUs (AMD EPYC).", "Our DFT code, PBEsol+U single point with band energies (14 atoms, 288 k-points, bands at 79 k-points, spin-polarised): 7 s on 16 vCPUs (AMD EPYC).", "Our DFT code, PBEsol+U single point with band energies (14 atoms, 288 k-points, bands at 30 k-points, spin-polarised): 32 s on 4 vCPUs (Intel Xeon).", "Our DFT code, PBEsol+U DFPT permittivity and Born charges with their ground state (14 atoms, 100 k-points, further k-points of its own for the field's response, spin-polarised): 9 s on 16 vCPUs (AMD EPYC).", "phonopy, phonon spectrum and thermal properties from given force constants (14 atoms): 5 s on 4 vCPUs (AMD EPYC).", "phonopy, phonon density of states from given force constants (14 atoms): 2 s on 4 vCPUs (AMD EPYC).", "Together these used 3.8 vCPU-hours."]}}